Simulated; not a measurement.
{"formula": "Mg2NiWO6", "space_group": "R3", "property": "lattice thermal conductivity", "of": {"temperature_K": 600}, "method": {"name": "the phonons' Boltzmann equation with three-phonon, four-phonon and isotope scattering but none by spins, and wave-like tunnelling between branches, on forces from r²SCAN+U", "program": "The DFT code, phono3py 4.13 and FourPhonon 1.3, with our own scripts for the force constants", "known_error": "In our test of r²SCAN near 300 K on 7 crystals with such strongly damped phonons, it was typically a factor of 1.4 from the measured value, and mostly too low. None of those was a metal or a magnet, or held hydrogen."}, "notes": ["The crystal is taken as perfectly ordered, and any mixing of its elements on one kind of site, as in a solid solution, would usually lower the conductivity, and greatly if their masses differ widely.", "The conductivity is a mean over directions, for the perfect lattice as it is at 0 K, whether or not that survives to this temperature.", "The force constants were fitted to the forces in 70 randomly displaced supercells, with Born charges found by perturbation theory with PBEsol+U, on the crystal as relaxed in that, with a U of 6.2 eV on Ni and 6.2 eV on W.", "The forces are those of the antiferromagnetic state that was calculated, at 0 K. Heat that the spins carry is left out, and so is their scattering of phonons. That scattering would lower the lattice's part, above all where the spins are disordered. In our test at 300 K, MnF₂, MnO and MnTe, and NiO and Fe₂O₃ with a U, came out at 0.7 to 1.4 times their measured conductivities, but Cr₂O₃ at 3.4 times.", "The strongest bonds set the cubic forces' share, which says little of a loosely held atom.", "The carriers' medians are weighted by the heat that each mode carries, and that of the free path needn't be the product of the other two. These medians follow whichever modes still carry the heat, so more scattering can raise them.", "Branches are counted from the lowest at each wavevector.", "The phonons' mesh has 1,089 wavevectors, and a listed mode's share of the heat is that of all its equivalent wavevectors together. The modes nearest Γ also stand for the longer waves that the mesh misses, so their shares, and those of the lowest frequencies, depend on the mesh.", "Tunnelling between branches is in the conductivity, and is left out of the shares of the heat and of the medians.", "An element's sites are numbered in the order in which the structure lists them.", "The heat capacity and the diffusivity too are the vibrations' alone.", "Wavevectors q are in the reciprocal axes of the conventional cell.", "The values leave out spin–orbit coupling.", "The remaining notes are on the crystal's structure and ground state.", "In our tests on oxides of divalent Mn or Ni, the gap in r²SCAN with a U was mostly too narrow, by up to 1.8 eV.", "With spin–orbit coupling a gap in r²SCAN+U is usually too narrow, so it needn't be nearer the real one than the gap without.", "r²SCAN+U can choose the wrong magnetic order, or give one to a crystal that really has none."], "caution": "Some of these results are doubtful; see the notes after them.", "values": {"conductivity_W_per_m_K": 3.5, "conductivity_by_axis_W_per_m_K": {"a": 3.5, "b": 3.5, "c": 3.4}, "isotopically_pure_conductivity_W_per_m_K": 3.5, "conductivity_in_100_nm_grains_W_per_m_K": 2.6, "conductivity_by_axis_within_one_100_nm_grain_W_per_m_K": {"a": 2.7, "b": 2.7, "c": 2.5}, "frequency_below_which_heat_is_carried_in_100_nm_grains_cm-1": {"50%": 76, "90%": 198}, "percent_of_heat_by_the_lowest_three_branches_in_100_nm_grains": 86, "lattice_thermal_diffusivity_mm2_per_s": 0.95, "isochoric_heat_capacity_MJ_per_m3_K": 3.65, "heat_carriers": {"median_free_path_nm": 25, "median_speed_km_per_s": 3.6, "median_lifetime_ps": 5.7, "percent_of_heat_capacity_that_carries_half_the_heat": 0.35}, "frequency_below_which_heat_is_carried_cm-1": {"50%": 61, "90%": 137}, "percent_of_heat_by_frequency_cm-1": {"0 to 50": 37, "50 to 100": 41, "100 to 150": 12, "150 to 200": 3, "200 to 250": 1, "250 to 300": 1, "over 300": 5}, "percent_of_heat_by_branch": {"1": 24, "2": 36, "3": 30, "4": 1, "5": 1, "6": 1, "7 to 30": 7}, "modes_that_carry_the_most_heat": [{"branch": 3, "at": "q = (1/11, 0, 0)", "equivalent_wavevectors": 6, "frequency_cm-1": 47, "speed_km_per_s": 6.7, "lifetime_ps": 18, "percent_of_heat": 9.5}, {"branch": 2, "at": "q = (1/11, 0, 1/3)", "equivalent_wavevectors": 6, "frequency_cm-1": 40, "speed_km_per_s": 3.7, "lifetime_ps": 36, "percent_of_heat": 5.9}, {"branch": 3, "at": "q = (0, 0, 1/3)", "equivalent_wavevectors": 2, "frequency_cm-1": 52, "speed_km_per_s": 6.3, "lifetime_ps": 21, "percent_of_heat": 4.7}, {"branch": 1, "at": "q = (0, 1/11, 1/3)", "equivalent_wavevectors": 6, "frequency_cm-1": 39, "speed_km_per_s": 3.6, "lifetime_ps": 29, "percent_of_heat": 4.6}, {"branch": 1, "at": "q = (1/11, 0, 0)", "equivalent_wavevectors": 6, "frequency_cm-1": 24, "speed_km_per_s": 3.6, "lifetime_ps": 29, "percent_of_heat": 4.5}, {"branch": 2, "at": "q = (1/11, 0, 0)", "equivalent_wavevectors": 6, "frequency_cm-1": 27, "speed_km_per_s": 3.8, "lifetime_ps": 23, "percent_of_heat": 4.1}, {"branch": 2, "at": "q = (0, 1/11, 1/3)", "equivalent_wavevectors": 6, "frequency_cm-1": 40, "speed_km_per_s": 3.6, "lifetime_ps": 14, "percent_of_heat": 2.3}, {"branch": 3, "at": "q = (1/11, 0, 1/3)", "equivalent_wavevectors": 6, "frequency_cm-1": 69, "speed_km_per_s": 6.1, "lifetime_ps": 4.6, "percent_of_heat": 2.1}], "heat_capacity_weighted_anharmonic_linewidth_percent_of_frequency": 4.4, "cubic_forces_at_classical_thermal_displacements_percent_of_harmonic": 23, "four_phonon_percent_of_heat_carrying_phonons_scattering": 9, "tunnelling_percent_of_conductivity": 16}, "structure": {"cell": {"a": 5.115, "c": 13.802}, "sites": [["Mg", "3a", 0, 0, 0], ["Mg", "3a", 0, 0, 0.5016], ["Ni", "3a", 0, 0, 0.2099], ["W", "3a", 0, 0, 0.7054], ["O", "9b", 0.0322, 0.3341, 0.7731], ["O", "9b", 0.0453, 0.6769, 0.2793]], "relaxed_in": "r²SCAN+U (U = 2.4 eV on Ni and 3 eV on W)", "starting_structure": "a calculated one from the Alexandria database"}, "ground_state": {"method": "r²SCAN+U", "program": "dft", "energy_above_hull_meV_per_atom": 51, "magnetic_order": "antiferromagnetic"}, "notes_on_the_results": {"notes": ["The conductivity would be 8% higher without four-phonon scattering, and unchanged in the relaxation-time approximation.", "Our own correction for the longest sound waves, which phono3py's mesh samples poorly, gives 15% of the conductivity.", "The grains' walls are taken to scatter every phonon. The conductivity in grains includes 0.57 W/(m K) of tunnelling, which was calculated again with the walls' scattering added to the modes' widths. The values by axis within one grain include tunnelling.", "Tunnelling isn't calculated again for the mean values without four-phonon scattering and with one isotope of each element, but is held at 0.57 W/(m K).", "By the fitted force constants, the lowest optical mode at Γ is 181 cm⁻¹, moving the atoms mostly along c, with 40% of its kinetic energy on Mg (36% on Mg1), 32% on Ni and 25% on W; and the lowest mode of the waves that double the cell, at q = (0, 0, 3/2), is 101 cm⁻¹, moving the atoms mostly perpendicular to c, with 71% of its kinetic energy on W, 18% on O (11% on O1) and 10% on Mg. A mode can be low because its atoms are heavy, so these shares needn't show which atom is held most loosely.", "At 600 K its phonons are strongly damped. Heat then also shifts their frequencies, which is left out, and can change the value by a third or more.", "A separate calculation of its harmonic spectrum, by frozen waves, found no imaginary mode at its own wavevectors."]}, "run_times": {"this_property": ["Drawing of randomly displaced supercells: 3 s on 4 vCPUs (AMD EPYC).", "r²SCAN+U single point, 74 runs (spin-polarised): from 12 s (60 atoms, 6 k-points) to 51 s (100 atoms, 2×2×2 k-mesh) on 16 vCPUs (AMD EPYC), summing to 35 min.", "PBEsol+U single point (20 atoms, 49 k-points, spin-polarised): 11 s on 4 vCPUs (AMD EPYC).", "PBEsol+U single point (20 atoms, 242 k-points, spin-polarised): 16 s on 16 vCPUs (AMD EPYC).", "PBEsol+U relaxation (20 atoms, 49 k-points, spin-polarised, 6 steps): 8 s on 16 vCPUs (AMD EPYC).", "PBEsol+U single point with band energies, 3 runs (20 atoms, 242 k-points, spin-polarised): from 17 s (bands at 30 k-points) to 23 s (bands at 60 k-points) on 16 vCPUs (AMD EPYC), summing to 59 s.", "PBEsol+U DFPT permittivity and Born charges with their ground state (20 atoms, 49 k-points, further k-points of its own for the field's response, spin-polarised): 30 s on 16 vCPUs (AMD EPYC).", "phono3py and FourPhonon, phonon Boltzmann transport with three-phonon scattering and randomly sampled four-phonon processes, after a fit of force constants to given forces (10 atoms, 1,089 three-phonon q-points): 4.5 min on 16 vCPUs (AMD EPYC).", "Together these used 11 vCPU-hours."]}}